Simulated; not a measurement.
{"formula": "Cs2NiPd3F12", "space_group": "C2/m", "property": "electric field gradients and quadrupole couplings", "method": {"name": "r²SCAN+U (U = 2.4 eV on Ni)", "program": "our DFT code", "known_error": "In our tests on 74 crystals, none a known magnet or with a U, 83 quadrupole couplings lay typically 10% from the measured ones, but small ones can be far off, and in four salts with nearly degenerate d orbitals Fe's Mössbauer splittings were mostly 1.6 to 3 times too large."}, "notes": ["The gradients are for atoms at rest. Vzz is the tensor's principal value of largest size. A coupling is the size of eQVzz/h, for the isotope's tabulated quadrupole moment Q (Stone, IAEA, INDC(NDS)-0833, 2021). A site's number counts its element's sites in the structure's order.", "The gradient at Ni is less sure than the known error says. In our repeats of gradients over 0.3 × 10²¹ V/m² that passed our other checks, our DFT code's and VASP's sizes differed by over a quarter at 17 of 48 sites of Ni and 12 of 44 of Ir, against 4% of all others.", "The gradients are those of the magnetic state, whose order, uneven filling of the orbitals or slight distortion can give a site a gradient or an asymmetry that the structure's symmetry forbids. Where it makes a site's atoms differ, the largest is given. An NQR line leaves out the hyperfine field of that order, which would split it.", "The remaining notes are on the crystal's structure and ground state.", "r²SCAN+U can choose the wrong magnetic order, or give one to a crystal that really has none."], "caution": "Some of these results are doubtful; see the notes after them.", "structure": {"cell": {"a": 12.679, "b": 7.924, "c": 7.316, "beta": 124.9}, "sites": [["Cs", "4i", 0.3727, 0, 0.6403], ["Ni", "2a", 0, 0, 0], ["Pd", "2c", 0, 0, 0.5], ["Pd", "4e", 0.25, 0.25, 0], ["F", "4i", 0.0841, 0, 0.3212], ["F", "4i", 0.3251, 0, 0.055], ["F", "8j", 0.1188, 0.1909, 0.0526], ["F", "8j", 0.1316, 0.2081, 0.6769]], "relaxed_in": "r²SCAN+U (U = 2.4 eV on Ni)", "starting_structure": "a calculated one from the Alexandria database"}, "values": {"sites": {"Cs": {"Vzz_1e21_V_per_m2": -3.92, "asymmetry": 0.07, "Vzz_axis": "towards a neighbouring F", "isotope": "133Cs", "quadrupole_coupling_size_MHz": 0.325, "highest_NQR_line_MHz": 0.07}, "Ni": {"Vzz_1e21_V_per_m2": -5.01, "asymmetry": 0.13, "isotope": "61Ni", "quadrupole_coupling_size_MHz": 19.6, "highest_NQR_line_MHz": 9.85}, "Pd1": {"Vzz_1e21_V_per_m2": null}, "Pd2": {"Vzz_1e21_V_per_m2": null}, "F1": {"Vzz_1e21_V_per_m2": 10.0, "asymmetry": 0.63}, "F2": {"Vzz_1e21_V_per_m2": 14.8, "asymmetry": 0.23}, "F3": {"Vzz_1e21_V_per_m2": 17.3, "asymmetry": 0.27}, "F4": {"Vzz_1e21_V_per_m2": 16.5, "asymmetry": 0.44}}}, "ground_state": {"method": "r²SCAN+U", "program": "our DFT code", "energy_above_hull_meV_per_atom": 22, "magnetic_order": "antiferromagnetic", "kind_of_order_is_decided_in_this_method": false}, "notes_on_the_results": {"notes": ["In 10²¹ V/m², Vzz comes out as −7.75 (asymmetry 0.03) at Pd1 and −18.4 (asymmetry 0.05) at Pd2. That isn't given as a value, since it's what is left of large parts that cancel, on which our codes have disagreed.", "Among the atoms of Cs, Vzz lies along 2 different directions.", "The remaining notes are on the crystal's structure and ground state.", "The crystal's relaxation began in space group R-3m with 18 atoms in the primitive cell, and didn't keep that symmetry.", "The magnetic order is undecided, since the lowest states are too close to rank with confidence.", "Against the structure on which the magnetic orders were first compared, the lowest one's relaxation strains the crystal by up to 4.4% and shifts atoms by up to 0.16 Å.", "The crystal has moments on Pd, which has no U, and in our tests on such compounds the gap in r²SCAN+U was typically a third of HSE06's."]}, "run_times": {"this_property": ["Our DFT code, r²SCAN+U single point with electric field gradients (36 atoms, 72 k-points, spin-polarised): 1.8 min on 16 vCPUs (Intel Xeon)."]}}